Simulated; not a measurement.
{"formula": "Ba4BiSbO8", "space_group": "Cmmm", "property": "effective masses", "method": {"name": "r²SCAN without spin–orbit coupling or phonons, as the bare bands' conductivity masses, averaged over each edge's carriers at 300 K", "program": "The DFT code and BoltzTraP2 26.3.1", "known_error": "Without spin–orbit coupling, masses in compounds of Tl, Pb, Bi, Po or At can be far off, and in our tests on two lead chalcogenides were about four times the measured ones or more."}, "notes": ["A carrier's mass is the harmonic mean over directions.", "The distance to the next band is the least at one k-point, among the states within 0.1 eV of the edge.", "Spin–orbit coupling on its heavy atoms can change the masses markedly.", "Coordinates of k are in the reciprocal axes of the conventional cell.", "The remaining notes are on the crystal's structure and ground state.", "With spin–orbit coupling a gap in r²SCAN is usually too narrow, so it needn't be nearer the real one than the gap without."], "structure": {"cell": {"a": 6.031, "b": 13.495, "c": 6.089}, "sites": [["Ba", "4i", 0, 0.355, 0], ["Ba", "4j", 0, 0.1482, 0.5], ["Bi", "2a", 0, 0, 0], ["Sb", "2c", 0.5, 0, 0.5], ["O", "4i", 0, 0.1721, 0], ["O", "4j", 0, 0.3488, 0.5], ["O", "8o", 0.2647, 0, 0.2723]], "relaxed_in": "r²SCAN", "starting_structure": "a guess, made by putting other elements into another crystal's structure, and relaxing or resizing it with learned potentials"}, "values": {"electron_mass_mₑ": 0.54, "electron_masses_by_direction_mₑ": {"along a": 0.33, "along c": 0.61, "along b": 1.1}, "electron_density_of_states_mass_mₑ": 0.59, "effective_density_of_conduction_states_at_300_K_per_cm3": 1.1e+19, "conduction_bottom_at": "zone-boundary point k = (0, 0, 0.5)", "distance_to_the_next_conduction_band_eV": 1.15, "hole_mass_mₑ": 1.1, "hole_masses_by_direction_mₑ": {"along c": 0.72, "along a": 0.86, "along b": 19}, "hole_density_of_states_mass_mₑ": 2.4, "effective_density_of_valence_states_at_300_K_per_cm3": 9.3e+19, "valence_top_at": "zone-boundary point k = (0.5, 0.5, 0.5)", "distance_to_the_next_valence_band_eV": 1.68}, "ground_state": {"method": "r²SCAN", "program": "dft", "energy_above_hull_meV_per_atom": 5, "magnetic_order": "none"}, "notes_on_the_results": {"notes": ["The remaining notes are on the crystal's structure and ground state.", "Without spin–orbit coupling, a wide gap in r²SCAN of an oxide of Bi is typically within about 10% of the measured edge of absorption."]}, "run_times": {"this_property": ["r²SCAN single point with band energies (14 atoms, 36 k-points, bands at 42 k-points): 15 s on 4 vCPUs (AMD EPYC).", "r²SCAN single point with band energies, 5 runs (14 atoms, 36 k-points): from 7 s (bands at 128 k-points) to 15 s (bands at 320 k-points) on 16 vCPUs (AMD EPYC), summing to 56 s.", "BoltzTraP2, band interpolation and Boltzmann transport (14 atoms, 3 bands, 623 irreducible k-points): 13 s on 4 vCPUs (AMD EPYC).", "Together these used 17 vCPU-minutes."]}}